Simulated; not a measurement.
{"material": "amorphous SiO₂/largely crystalline HfO₂ with an oxide layer of 50% Ta and 50% V", "family": "dipole layers between amorphous silica and largely crystalline hafnia", "design": {"dopant": "Ta", "codopant": "V", "share": 50}, "added_cations_1e14_per_cm2": {"Ta": 3.63, "V": 3.63}, "method": "Learned potentials made this structure. NEP89 quenched the two films, and PET-MAD relaxed them, and then, with every mass set to 25 u, melted the middle of the stack at 5000 K, held it at 3200 K for 4.5 ps, cooled it to 1400 K in 9 ps and then to 100 K, and relaxed it. r²SCAN at 500 eV (PAW, Γ point, dipole correction) then relaxed it for up to 12 steps, towards 0.12 eV/Å. Atoms tagged 0 stayed where the potentials put them, and those tagged 2 moved as one body. The undoped stacks' and crystalline oxides' values were calculated beforehand in the DFT code, with the same PAW files. A threshold shift is the vacuum step of a blank, which is the same stack with a layer of HfO₂, less this stack's.", "check_against_measurements": "This method missed its check: for six elements, differences between mean shifts were 0.32 V off, where 0.25 was allowed and predicting no change gives 0.44. That supports a large change's direction, and not its size. The other quantities are unchecked. No measured shift was compared for V.", "limits": "There is no silicon channel, gate metal or fixed charge, and the layer was put at the interface by hand. The potentials have no explicit long-range electrostatics. PET-MAD's energies favour large dipoles more than r²SCAN's do, so it probably exaggerates differences between layers. The slab's free faces can set its gap. The melt's height is fixed by an assumed volume for each oxide, which the added thickness mostly repeats.", "note": "This is one small glass. Its step scatters from glass to glass by 0.6 to 1.2 V, depending on the layer, so only the mean of many is a prediction. A state's shares are as the DFT code divides it among the atoms, and another division would give other shares.", "zero_of_the_shifts": "The blank only adds HfO₂ to HfO₂, which should shift nothing, yet its vacuum step lies 0.26 ± 0.05 V from that of the stack with no layer, for an unknown cause. So the zero of these shifts is unsure by about that much, and those from the blank were mostly more negative than the measured ones.", "threshold_shift_of_all_cells_V": {"mean": -0.324, "standard_error": 0.056, "cells": 124, "mean_from_the_stack_with_no_layer": -0.07}, "r2SCAN": {"vacuum_step_hafnia_less_silica_eV": -1.467, "slab_gap_eV": 2.123, "highest_filled_state_shares": {"O": 0.94, "Si": 0.0, "Hf": 0.05, "V": 0.0, "Ta": 0.0}, "lowest_empty_state_shares": {"O": 0.26, "Si": 0.0, "Hf": 0.04, "V": 0.69, "Ta": 0.0}, "threshold_shift_V": -0.228, "largest_force_left_eV_per_angstrom": 0.114, "dopants": {"Ta": {"effective_coordination_number": 4.62, "oxygen_bond_angstrom": 1.915, "share_of_its_oxygens_on_Si": 0.06, "share_of_its_oxygens_on_Hf": 0.61}, "V": {"effective_coordination_number": 4.01, "oxygen_bond_angstrom": 1.73, "share_of_its_oxygens_on_Si": 0.06, "share_of_its_oxygens_on_Hf": 0.5}}, "Si_O_Si_bridges": 47, "oxygens_on_one_Si": 2, "O_O_bonds": 0}, "structure_from_the_learned_potentials": {"cell_angstrom": [10.5, 10.5, 30.0], "elements": "O O O O O Si Si O O O O O O O Si O O Si O O O Si Si Si Si O O Si O O O Si O Si O O O O O O O Si O O O Si O Si O O Si Si O O Si O Si O O Si Si O O O Si O Si O O Si O Si O O O O Hf Hf O Hf Hf O O O O O O O O Hf O O Hf Hf O Hf O Hf Hf O O O Hf O Hf Hf O Hf O Hf O O O O Hf O Hf Hf O Hf O Hf O Hf O O O O O O O O O O O O O O O Hf Hf Hf O O O O V O O V O O O O O O O Ta Ta O O O Ta Ta O O O V O O V O", "tags": "0001000011000001111000010111010011111001001001101011111011010011100111102112122122111112222121222111112112221121221212221112111222121122212121121111111111111111111111111111", "positions_angstrom": [[8.595, 2.858, 5.246], [7.49, 2.323, 7.556], [4.572, 2.184, 7.84], [1.839, 5.488, 12.034], [8.938, 7.068, 8.497], [7.246, 3.088, 6.147], [4.482, 1.883, 6.251], [7.182, 4.684, 6.43], [7.881, 2.93, 11.746], [4.726, 0.176, 9.477], [0.291, 10.341, 7.91], [3.583, 8.041, 5.794], [9.866, 8.601, 6.204], [5.073, 6.066, 6.358], [10.054, 2.414, 5.848], [10.025, 4.327, 11.558], [4.123, 6.768, 12.27], [4.85, 1.769, 9.354], [3.812, 2.426, 10.426], [5.875, 2.416, 5.567], [7.478, 7.368, 6.396], [3.532, 6.531, 6.398], [8.811, 2.454, 8.478], [4.465, 8.294, 11.937], [6.568, 6.095, 6.933], [8.764, 3.76, 9.364], [4.161, 8.368, 10.326], [4.19, 2.702, 11.989], [2.935, 6.519, 7.919], [3.447, 5.216, 10.016], [10.207, 0.818, 5.51], [3.209, 9.513, 6.382], [2.299, 10.188, 10.489], [10.04, 8.37, 11.49], [1.04, 8.454, 12.071], [5.547, 1.9, 12.368], [9.033, 1.152, 9.41], [2.65, 5.409, 5.584], [6.499, 6.269, 8.554], [6.332, 2.125, 9.89], [4.184, 0.282, 6.006], [2.167, 3.931, 6.125], [0.928, 5.531, 9.567], [8.343, 9.506, 8.023], [10.048, 2.59, 7.458], [7.69, 6.729, 9.57], [4.323, 4.288, 12.252], [9.527, 10.202, 8.92], [7.753, 5.562, 10.72], [0.786, 3.398, 5.422], [3.429, 5.473, 11.625], [2.006, 9.756, 12.051], [9.961, 9.32, 10.185], [4.993, 7.627, 15.896], [0.492, 5.544, 11.129], [2.064, 4.099, 7.76], [3.517, 9.622, 9.526], [3.442, 9.327, 12.678], [1.741, 9.798, 5.786], [8.549, 4.15, 10.909], [8.673, 8.107, 7.228], [3.147, 9.31, 7.984], [9.982, 6.799, 11.222], [5.958, 8.697, 12.411], [7.334, 9.088, 11.653], [3.262, 2.797, 5.721], [2.335, 5.307, 8.83], [7.345, 8.137, 10.323], [7.343, 0.205, 11.444], [6.84, 1.74, 11.39], [4.47, 1.775, 18.723], [0.245, 10.005, 6.32], [3.935, 2.792, 24.687], [5.026, 2.733, 21.107], [1.981, 5.365, 17.697], [1.494, 2.791, 24.748], [8.85, 1.222, 20.715], [2.643, 4.541, 24.322], [9.143, 8.04, 22.734], [1.02, 9.752, 19.547], [0.054, 6.29, 23.224], [9.184, 9.796, 24.684], [4.961, 6.316, 21.072], [2.534, 2.904, 20.688], [10.434, 10.032, 17.709], [10.419, 5.159, 15.775], [10.151, 8.165, 19.423], [9.183, 2.795, 24.686], [6.742, 2.793, 24.741], [2.642, 1.041, 24.321], [6.423, 1.043, 22.923], [10.13, 4.778, 18.909], [7.889, 4.542, 24.315], [3.613, 4.523, 20.692], [1.493, 9.789, 24.746], [0.056, 2.792, 23.218], [9.146, 1.049, 22.73], [8.909, 5.225, 17.315], [3.511, 1.164, 20.539], [7.948, 9.755, 20.905], [10.173, 2.793, 21.161], [1.301, 2.394, 17.258], [2.642, 8.04, 24.324], [2.458, 6.207, 20.469], [0.838, 6.41, 19.23], [5.304, 6.293, 23.214], [6.418, 4.543, 22.924], [7.89, 8.042, 24.316], [6.953, 0.994, 19.385], [6.16, 2.856, 19.454], [3.895, 1.043, 22.736], [7.617, 5.935, 20.906], [6.742, 6.293, 24.739], [3.936, 9.795, 24.693], [8.598, 7.671, 20.695], [3.894, 8.047, 22.737], [3.754, 7.975, 20.471], [7.892, 1.043, 24.313], [1.171, 1.042, 22.932], [0.058, 9.79, 23.217], [6.616, 7.994, 19.978], [8.989, 4.377, 20.608], [9.535, 1.549, 18.918], [5.305, 2.792, 23.215], [2.143, 0.798, 19.038], [10.212, 6.225, 21.045], [7.627, 2.85, 20.937], [1.169, 4.543, 22.936], [1.495, 6.29, 24.754], [3.938, 6.293, 24.69], [10.392, 10.196, 21.087], [6.743, 9.794, 24.742], [1.131, 0.188, 13.045], [5.064, 9.868, 20.529], [9.14, 4.549, 22.731], [3.891, 4.547, 22.734], [9.184, 6.292, 24.695], [3.626, 2.387, 15.69], [1.171, 8.037, 22.935], [3.058, 1.239, 17.279], [5.304, 9.794, 23.218], [6.34, 6.098, 19.202], [2.424, 4.75, 14.968], [6.42, 8.044, 22.925], [10.253, 8.839, 15.43], [2.238, 8.137, 18.776], [2.532, 3.011, 14.534], [7.762, 9.414, 18.195], [8.906, 3.274, 16.825], [6.775, 9.75, 19.631], [8.754, 8.774, 12.416], [2.604, 9.642, 20.889], [1.084, 2.335, 14.684], [8.003, 7.85, 15.999], [1.988, 0.052, 15.903], [4.948, 4.523, 19.158], [2.249, 7.362, 15.967], [9.332, 8.493, 17.286], [3.627, 8.079, 17.119], [9.592, 0.94, 15.545], [8.268, 6.867, 18.539], [10.454, 6.922, 17.328], [0.513, 10.418, 14.864], [10.046, 1.878, 17.172], [6.759, 6.165, 14.241], [6.779, 5.633, 16.907], [2.991, 2.282, 12.971], [6.593, 6.852, 15.656], [3.977, 9.86, 17.296], [7.559, 4.321, 18.912], [1.487, 5.725, 16.124], [4.62, 7.313, 18.595]]}, "structure_after_r2SCAN": {"cell_angstrom": [10.5, 10.5, 30.0], "elements": "O O O O O Si Si O O O O O O O Si O O Si O O O Si Si Si Si O O Si O O O Si O Si O O O O O O O Si O O O Si O Si O O Si Si O O Si O Si O O Si Si O O O Si O Si O O Si O Si O O O O Hf Hf O Hf Hf O O O O O O O O Hf O O Hf Hf O Hf O Hf Hf O O O Hf O Hf Hf O Hf O Hf O O O O Hf O Hf Hf O Hf O Hf O Hf O O O O O O O O O O O O O O O Hf Hf Hf O O O O V O O V O O O O O O O Ta Ta O O O Ta Ta O O O V O O V O", "tags": "0001000011000001111000010111010011111001001001101011111011010011100111102112122122111112222121222111112112221121221212221112111222121122212121121111111111111111111111111111", "positions_angstrom": [[8.595, 2.858, 5.246], [7.49, 2.323, 7.556], [4.572, 2.184, 7.84], [1.858, 5.475, 12.035], [8.938, 7.068, 8.497], [7.246, 3.088, 6.147], [4.482, 1.883, 6.251], [7.182, 4.684, 6.43], [7.891, 2.934, 11.741], [4.715, 0.189, 9.488], [0.291, 10.341, 7.91], [3.583, 8.041, 5.794], [9.866, 8.601, 6.204], [5.073, 6.066, 6.358], [10.054, 2.414, 5.848], [10.03, 4.345, 11.57], [4.112, 6.793, 12.269], [4.843, 1.78, 9.361], [3.814, 2.437, 10.444], [5.875, 2.416, 5.567], [7.478, 7.368, 6.396], [3.532, 6.531, 6.398], [8.811, 2.454, 8.478], [4.453, 8.316, 11.931], [6.568, 6.095, 6.933], [8.779, 3.759, 9.368], [4.152, 8.381, 10.323], [4.207, 2.732, 12.002], [2.935, 6.519, 7.919], [3.454, 5.221, 10.009], [10.207, 0.818, 5.51], [3.209, 9.513, 6.382], [2.288, 10.198, 10.492], [10.039, 8.397, 11.51], [1.015, 8.532, 12.13], [5.556, 1.915, 12.373], [9.034, 1.152, 9.408], [2.65, 5.409, 5.584], [6.499, 6.269, 8.554], [6.327, 2.14, 9.891], [4.184, 0.282, 6.006], [2.167, 3.931, 6.125], [0.932, 5.534, 9.576], [8.343, 9.506, 8.023], [10.048, 2.59, 7.458], [7.69, 6.736, 9.565], [4.373, 4.323, 12.232], [9.527, 10.202, 8.92], [7.778, 5.575, 10.716], [0.786, 3.398, 5.422], [3.446, 5.489, 11.614], [2.006, 9.813, 12.071], [9.959, 9.327, 10.191], [5.021, 7.778, 15.944], [0.505, 5.554, 11.14], [2.064, 4.099, 7.76], [3.506, 9.633, 9.526], [3.442, 9.356, 12.677], [1.741, 9.798, 5.786], [8.562, 4.157, 10.909], [8.673, 8.107, 7.228], [3.147, 9.31, 7.984], [10.024, 6.827, 11.238], [5.948, 8.716, 12.399], [7.324, 9.096, 11.642], [3.262, 2.797, 5.721], [2.335, 5.307, 8.83], [7.338, 8.14, 10.317], [7.336, 0.212, 11.432], [6.839, 1.75, 11.388], [4.524, 1.962, 18.755], [0.245, 10.005, 6.32], [3.976, 2.984, 24.742], [5.071, 2.923, 21.156], [2.027, 5.529, 17.73], [1.534, 2.983, 24.802], [8.886, 1.406, 20.775], [2.684, 4.733, 24.377], [9.184, 8.232, 22.788], [1.051, 9.942, 19.588], [0.095, 6.482, 23.278], [9.225, 9.988, 24.738], [4.999, 6.512, 21.125], [2.587, 3.087, 20.72], [10.428, 10.214, 17.734], [10.452, 5.286, 15.852], [10.2, 8.347, 19.458], [9.224, 2.987, 24.74], [6.783, 2.985, 24.795], [2.683, 1.232, 24.376], [6.464, 1.235, 22.977], [10.169, 4.971, 18.965], [7.93, 4.734, 24.369], [3.655, 4.712, 20.745], [1.534, 9.981, 24.801], [0.097, 2.984, 23.272], [9.186, 1.241, 22.784], [8.948, 5.344, 17.369], [3.557, 1.347, 20.577], [7.989, 9.936, 20.969], [10.208, 2.982, 21.219], [1.329, 2.555, 17.329], [2.683, 8.231, 24.378], [2.502, 6.384, 20.495], [0.88, 6.595, 19.266], [5.345, 6.485, 23.268], [6.46, 4.735, 22.978], [7.93, 8.234, 24.37], [6.981, 1.177, 19.468], [6.204, 3.045, 19.506], [3.936, 1.235, 22.79], [7.664, 6.131, 20.955], [6.784, 6.485, 24.794], [3.977, 9.987, 24.748], [8.649, 7.862, 20.739], [3.935, 8.239, 22.791], [3.797, 8.169, 20.522], [7.933, 1.235, 24.368], [1.212, 1.234, 22.986], [0.099, 9.982, 23.271], [6.646, 8.183, 20.043], [9.032, 4.564, 20.666], [9.629, 1.692, 18.998], [5.346, 2.984, 23.269], [2.208, 0.959, 19.07], [10.262, 6.427, 21.092], [7.668, 3.041, 20.987], [1.21, 4.735, 22.991], [1.536, 6.482, 24.808], [3.979, 6.485, 24.744], [10.44, 10.371, 21.143], [6.784, 9.985, 24.796], [1.195, 0.298, 13.067], [5.091, 10.047, 20.556], [9.181, 4.74, 22.785], [3.932, 4.738, 22.788], [9.225, 6.484, 24.749], [3.644, 2.581, 15.736], [1.212, 8.229, 22.989], [3.111, 1.415, 17.314], [5.345, 9.985, 23.272], [6.384, 6.295, 19.247], [2.456, 4.938, 14.996], [6.461, 8.236, 22.979], [10.283, 8.972, 15.473], [2.271, 8.332, 18.812], [2.575, 3.195, 14.553], [7.792, 9.593, 18.261], [8.951, 3.386, 16.927], [6.82, 9.93, 19.683], [8.737, 8.787, 12.414], [2.62, 9.818, 20.949], [1.126, 2.539, 14.73], [7.995, 8.07, 16.045], [2.001, 0.212, 15.963], [5.001, 4.72, 19.221], [2.272, 7.542, 16.019], [9.35, 8.638, 17.327], [3.654, 8.26, 17.167], [9.65, 1.099, 15.544], [8.314, 7.058, 18.568], [10.487, 7.082, 17.364], [0.548, 10.54, 14.892], [10.106, 1.978, 17.223], [6.806, 6.36, 14.275], [6.838, 5.804, 16.936], [3.022, 2.373, 13.021], [6.619, 7.025, 15.699], [4.032, 10.036, 17.32], [7.611, 4.512, 18.968], [1.516, 5.897, 16.166], [4.655, 7.496, 18.645]]}, "run_times": ["melt and quench of 2 cells with the learned potential PET-MAD, 64 runs (172 atoms): 1,992 to 7,139 s each on 4 vCPUs (AMD EPYC, Intel Xeon).", "r²SCAN relaxation, 128 runs (172 atoms): 123 to 1,000 s each on 16 vCPUs (AMD EPYC, Intel Xeon).", "HSE06 single point, 4 runs (172 atoms): 624 to 1,039 s each on 16 vCPUs (AMD EPYC, Intel Xeon)."]}